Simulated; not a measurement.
{"formula": "Ba2GeSi3O10", "space_group": "P2_1", "property": "refractive index and optical absorption", "method": {"name": "r²SCAN by independent particles, moved to HSE06's gap, without excitons, local fields, phonons or spin–orbit coupling", "program": "dft", "known_error": "In our tests on 54 crystals with direct gaps over 1.2 eV, it missed the refractive index measured below the gap by 3% on average, while Abbe numbers were about a quarter too high, and absorption near the edge was often only half the measured."}, "notes": ["The onsets share the error of HSE06's gap. In our tests on 19 crystals other than halides to which it gave over 6 eV, HSE06 missed the measured gap, mostly an edge of absorption, by 0.65 eV on average, and was usually too narrow.", "The remaining notes are on the crystal's structure and ground state.", "The gap in r²SCAN is typically 20 to 30% too narrow, by our tests."], "structure": {"cell": {"a": 4.652, "b": 13.674, "c": 7.772, "beta": 90.14}, "sites": [["Ba", "2a", 0.0354, 0, 0.0022], ["Ba", "2a", 0.4606, 0.9133, 0.4984], ["Ge", "2a", 0.3893, 0.6405, 0.2963], ["Si", "2a", 0.1136, 0.277, 0.8048], ["Si", "2a", 0.1163, 0.2742, 0.204], ["Si", "2a", 0.3828, 0.641, 0.7064], ["O", "2a", 0.0064, 0.8693, 0.7071], ["O", "2a", 0.0238, 0.8714, 0.2782], ["O", "2a", 0.0751, 0.6759, 0.1862], ["O", "2a", 0.0935, 0.6781, 0.8073], ["O", "2a", 0.2105, 0.2987, 0.0046], ["O", "2a", 0.2808, 0.6159, 0.5088], ["O", "2a", 0.407, 0.237, 0.3045], ["O", "2a", 0.4041, 0.248, 0.6961], ["O", "2a", 0.4826, 0.0355, 0.7904], ["O", "2a", 0.493, 0.0454, 0.2066]], "relaxed_in": "r²SCAN", "starting_structure": "a calculated one from the Materials Project"}, "values": {"refractive_index_at_long_wavelengths": 1.63, "electronic_permittivity": 2.64, "refractive_index_at_589_nm": 1.64, "refractive_index_at_589_nm_by_polarisation": {"nearly perpendicular to the bc plane": 1.63, "at 4° from c": 1.64, "along b": 1.66}, "birefringence_at_long_wavelengths": 0.032, "birefringence_at_589_nm": 0.033, "abbe_number": 65, "onset_of_direct_absorption_at_1_per_μm_eV": 6.41, "onset_above_band_gap_eV": 0.32, "onset_of_direct_absorption_at_10_per_μm_eV": 7.68, "direct_absorption_at_589_nm_per_μm": 0, "efficiency_of_an_ideal_solar_cell_0.5_μm_thick_by_direct_absorption_percent": 0.0}, "ground_state": {"method": "r²SCAN", "program": "dft", "energy_above_hull_meV_per_atom": 17, "magnetic_order": "none"}, "notes_on_the_results": {"notes": ["Every transition is moved up by 1.14 eV, which makes the least direct gap 6.20 eV, as in HSE06. The band gap in HSE06 is 6.10 eV, and without phonons nothing is absorbed between the two.", "The transition across r²SCAN's least direct gap, at Γ, is weak: its Kane energy 2|p|²/m is 0.64 eV, as a mean over polarisations. The first transition at that point whose mean Kane energy is 1 eV or more lies 1.32 eV higher.", "Some polarisation reaches 1 per μm at 6.23 eV, and at 6.62 eV all of them do, a spread of 0.39 eV. The first polarisation lies at 4° from c and the last along b, 90° apart.", "Up to 13 eV, the mean ε₂, smoothed, has peaks of 2.6 at 9.6 eV and 2.7 at 11.6 eV."]}, "run_times": {"this_property": ["HSE06 single point with band energies (32 atoms, 12 k-points, bands at 6 k-points): 41 s on 16 vCPUs (AMD EPYC).", "r²SCAN single point with independent-particle optics, 2 runs (32 atoms, 36 k-points): 24 s (1 k-point for the optics, 83 empty bands) and 6.9 min (123 empty bands) on 16 vCPUs (AMD EPYC).", "Together these used 2.1 vCPU-hours."]}}